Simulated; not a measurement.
{"material": "amorphous SiO₂/largely crystalline HfO₂ with an oxide layer of 50% Mo and 50% Pm", "family": "dipole layers between amorphous silica and largely crystalline hafnia", "design": {"dopant": "Mo", "codopant": "Pm", "share": 50}, "added_cations_1e14_per_cm2": {"Mo": 3.63, "Pm": 3.63}, "method": "Learned potentials made this structure. NEP89 quenched the two films, and PET-MAD relaxed them, and then, with every mass set to 25 u, melted the middle of the stack at 5000 K, held it at 3200 K for 4.5 ps, cooled it to 1400 K in 9 ps and then to 100 K, and relaxed it. r²SCAN in our DFT code at 500 eV (PAW, Γ point, dipole correction) then relaxed it for up to 12 steps, towards 0.12 eV/Å. Atoms tagged 0 stayed where the potentials put them, and those tagged 2 moved as one body. The undoped stacks' and crystalline oxides' values were calculated beforehand in our DFT code, with the same PAW files. A threshold shift is the vacuum step of a blank, which is the same stack with a layer of HfO₂, less this stack's. The learned potential is poor for open 4f shells, so it melted La in place of Pm, and only the DFT relaxation tells the two apart. There Pm is trivalent, with its 4f electrons held in the core, so their levels are left out of the gap.", "check_against_measurements": "This method missed its check: for six elements, differences between mean shifts were 0.32 V off, where 0.25 was allowed and predicting no change gives 0.44. That supports a large change's direction, and not its size. The other quantities are unchecked. No measured shift was compared for Mo. No measured shift was compared for Pm.", "limits": "There is no silicon channel, gate metal or fixed charge, and the layer was put at the interface by hand. The potentials have no explicit long-range electrostatics. PET-MAD's energies favour large dipoles more than r²SCAN's do, so it probably exaggerates differences between layers. The slab's free faces can set its gap. The melt's height is fixed by an assumed volume for each oxide, which the added thickness mostly repeats.", "note": "This is one small glass. Its step scatters from glass to glass by 0.6 to 1.2 V, depending on the layer, so only the mean of many is a prediction. A state's shares are as our DFT code divides it among the atoms, and another division would give other shares.", "caution": "Some of these results are doubtful; see the notes after them.", "zero_of_the_shifts": "The blank only adds HfO₂ to HfO₂, which should shift nothing, yet its vacuum step lies 0.26 ± 0.05 V from that of the stack with no layer, for an unknown cause. So the zero of these shifts is unsure by about that much, and those from the blank were mostly more negative than the measured ones.", "threshold_shift_of_all_cells_V": {"mean": -0.366, "standard_error": 0.074, "cells": 124, "mean_from_the_stack_with_no_layer": -0.095}, "r2SCAN": {"vacuum_step_hafnia_less_silica_eV": 0.723, "slab_gap_eV": 0.733, "highest_filled_state_shares": {"O": 0.94, "Si": 0.0, "Hf": 0.06, "Pm": 0.0, "Mo": 0.0}, "lowest_empty_state_shares": {"O": 0.4, "Si": 0.03, "Hf": 0.0, "Pm": 0.0, "Mo": 0.58}, "threshold_shift_V": -2.726, "largest_force_left_eV_per_angstrom": 0.732, "dopants": {"Mo": {"effective_coordination_number": 4.12, "oxygen_bond_angstrom": 1.79, "share_of_its_oxygens_on_Si": 0.39, "share_of_its_oxygens_on_Hf": 0.11}, "Pm": {"effective_coordination_number": 5.72, "oxygen_bond_angstrom": 2.387, "share_of_its_oxygens_on_Si": 0.39, "share_of_its_oxygens_on_Hf": 0.48}}, "Si_O_Si_bridges": 38, "oxygens_on_one_Si": 20, "O_O_bonds": 0}, "structure_from_the_learned_potentials": {"cell_angstrom": [10.5, 10.5, 31.0], "elements": "O O Si O Si Si Si O O O O Si O O O O O O O Si O Si O Si O Si Si O O Si O Si O O O O O Si O O Si O Si Si O O Si O O O O Si Si O O O Si O Si O O O O O O O O Si O Si Si O Hf O O Hf O Hf O O Hf O Hf O O O O O Hf Hf O O Hf O O O O Hf O O Hf O O O O O O O Hf Hf O O O O Hf O Hf O Hf Hf O O Hf Hf Hf O O Hf O O Hf O Hf O O O O Hf O Hf O O O O O Pm O Pm Pm Mo Mo O O Mo O O Pm Mo O O O O O O O O O O O O", "tags": "01110001101101101001010101101101101111000100010111111011000110001001110122111111122221211221121121211211112212212122222112221121222221112211212111111111111111111111111111", "positions_angstrom": [[1.367, 3.552, 9.346], [2.192, 5.711, 10.683], [7.093, 4.567, 9.778], [7.99, 6.788, 13.463], [2.68, 0.043, 7.551], [1.785, 3.06, 7.849], [7.221, 2.867, 6.234], [1.119, 6.671, 15.687], [8.929, 8.922, 11.241], [1.906, 1.447, 7.782], [6.433, 9.681, 11.77], [2.294, 7.098, 11.492], [5.672, 4.278, 8.938], [8.948, 5.135, 18.233], [2.531, 6.91, 13.086], [3.459, 10.0, 8.897], [2.786, 1.646, 13.484], [0.466, 3.497, 6.924], [2.461, 7.602, 8.876], [2.853, 7.65, 18.568], [6.526, 1.433, 5.833], [10.068, 3.948, 18.226], [8.234, 2.994, 7.586], [7.747, 9.988, 10.849], [9.153, 5.465, 6.857], [4.08, 6.806, 13.717], [5.684, 9.62, 13.233], [6.089, 9.77, 7.067], [10.384, 4.361, 11.349], [4.375, 2.024, 13.761], [8.081, 5.749, 9.175], [0.054, 9.007, 11.199], [10.464, 0.504, 14.958], [5.876, 3.805, 6.447], [10.259, 1.134, 20.078], [0.706, 7.549, 11.531], [0.244, 2.098, 12.476], [1.418, 4.298, 10.75], [10.291, 7.312, 8.17], [7.688, 7.738, 7.645], [4.943, 3.433, 7.758], [0.601, 9.969, 12.409], [8.811, 6.591, 7.977], [9.366, 3.856, 6.704], [3.839, 0.305, 6.403], [3.464, 8.152, 11.004], [5.399, 0.698, 6.799], [2.313, 3.41, 11.737], [8.176, 3.353, 10.135], [4.662, 5.768, 12.602], [1.821, 9.096, 14.721], [1.546, 8.195, 16.103], [1.679, 2.729, 13.066], [5.242, 8.067, 8.857], [2.115, 2.056, 16.57], [1.452, 3.882, 14.185], [3.756, 8.474, 9.428], [8.5, 3.417, 5.315], [6.584, 8.789, 8.234], [5.045, 0.533, 13.578], [10.041, 6.349, 20.211], [1.533, 9.385, 7.254], [3.312, 3.668, 7.547], [7.314, 9.8, 9.283], [4.819, 8.28, 13.503], [0.505, 9.265, 9.647], [5.182, 1.82, 7.99], [0.53, 9.818, 14.056], [6.563, 4.863, 11.271], [5.655, 4.505, 12.565], [1.046, 8.33, 8.433], [8.474, 0.935, 11.159], [8.47, 9.614, 24.151], [4.972, 0.55, 25.678], [2.997, 1.425, 19.79], [1.444, 0.06, 20.315], [1.526, 9.331, 22.01], [5.033, 5.276, 20.222], [10.294, 9.088, 20.039], [3.975, 6.512, 18.863], [10.259, 7.821, 21.628], [10.217, 5.482, 23.869], [1.465, 4.363, 24.155], [3.22, 0.226, 23.866], [3.218, 5.474, 23.86], [1.534, 1.527, 21.804], [10.22, 0.232, 23.858], [1.422, 6.925, 18.716], [1.379, 5.272, 20.114], [6.72, 6.95, 25.251], [1.468, 0.548, 25.679], [9.684, 2.583, 17.452], [6.625, 2.51, 21.529], [1.465, 2.99, 25.629], [8.386, 6.792, 21.872], [10.116, 3.785, 19.927], [4.964, 2.992, 25.633], [8.322, 5.229, 20.402], [3.217, 2.948, 23.673], [1.121, 4.394, 18.052], [10.392, 0.678, 17.035], [8.467, 5.802, 25.685], [4.538, 2.788, 15.141], [1.706, 6.806, 21.47], [9.888, 8.546, 14.109], [1.491, 0.303, 18.204], [10.218, 8.205, 23.672], [6.718, 8.203, 23.668], [6.762, 7.982, 21.432], [10.219, 6.952, 25.257], [4.969, 5.801, 25.674], [5.03, 9.246, 22.012], [10.22, 2.956, 23.671], [8.51, 9.341, 22.026], [3.22, 6.947, 25.248], [3.219, 8.2, 23.664], [10.22, 1.698, 25.253], [6.72, 0.231, 23.861], [6.72, 1.696, 25.256], [3.264, 2.713, 21.551], [8.759, 0.021, 17.922], [8.47, 0.549, 25.679], [1.469, 9.614, 24.15], [3.219, 1.697, 25.257], [8.515, 0.023, 20.275], [9.084, 4.616, 15.195], [8.468, 8.244, 25.624], [3.366, 8.124, 21.621], [4.968, 8.242, 25.622], [8.471, 2.99, 25.626], [4.968, 4.359, 24.154], [6.72, 5.478, 23.863], [8.469, 4.366, 24.156], [1.295, 4.107, 21.944], [8.488, 4.038, 22.013], [6.935, 1.219, 19.807], [1.471, 8.242, 25.623], [4.97, 9.613, 24.15], [4.993, 4.138, 22.003], [10.219, 2.57, 21.615], [1.471, 5.801, 25.68], [0.256, 8.934, 16.791], [6.714, 2.952, 23.676], [6.762, 6.407, 19.952], [2.868, 8.265, 17.046], [6.615, 1.718, 17.696], [5.016, 3.005, 12.561], [9.387, 7.724, 18.265], [0.164, 5.776, 13.881], [8.159, 8.112, 14.517], [3.184, 1.461, 17.888], [2.947, 8.862, 19.714], [4.176, 2.964, 17.956], [9.189, 2.666, 11.547], [6.957, 9.463, 14.3], [6.491, 4.634, 13.965], [3.004, 4.395, 16.266], [7.497, 3.813, 15.273], [3.186, 4.258, 20.149], [6.747, 4.072, 16.812], [6.631, 3.875, 19.975], [4.485, 0.395, 17.401], [7.469, 8.855, 19.762], [8.441, 1.506, 21.808], [7.62, 2.074, 15.327], [8.045, 7.495, 16.114], [4.026, 6.18, 15.157], [4.853, 6.777, 21.53], [4.887, 1.622, 21.686], [8.299, 3.171, 12.856]]}, "structure_after_r2SCAN": {"cell_angstrom": [10.5, 10.5, 31.0], "elements": "O O Si O Si Si Si O O O O Si O O O O O O O Si O Si O Si O Si Si O O Si O Si O O O O O Si O O Si O Si Si O O Si O O O O Si Si O O O Si O Si O O O O O O O O Si O Si Si O Hf O O Hf O Hf O O Hf O Hf O O O O O Hf Hf O O Hf O O O O Hf O O Hf O O O O O O O Hf Hf O O O O Hf O Hf O Hf Hf O O Hf Hf Hf O O Hf O O Hf O Hf O O O O Hf O Hf O O O O O Pm O Pm Pm Mo Mo O O Mo O O Pm Mo O O O O O O O O O O O O", "tags": "01110001101101101001010101101101101111000100010111111011000110001001110122111111122221211221121121211211112212212122222112221121222221112211212111111111111111111111111111", "positions_angstrom": [[1.367, 3.552, 9.346], [2.136, 5.729, 10.633], [7.125, 4.547, 9.769], [8.411, 6.758, 13.479], [2.68, 0.043, 7.551], [1.785, 3.06, 7.849], [7.221, 2.867, 6.234], [0.929, 6.731, 15.564], [8.953, 8.905, 11.226], [1.906, 1.447, 7.782], [6.466, 9.601, 11.767], [2.275, 7.082, 11.499], [5.672, 4.278, 8.938], [9.339, 4.985, 17.941], [2.51, 6.784, 13.067], [3.459, 10.0, 8.897], [2.91, 1.639, 13.404], [0.466, 3.497, 6.924], [2.461, 7.602, 8.876], [3.17, 7.316, 18.179], [6.526, 1.433, 5.833], [10.432, 3.784, 17.935], [8.234, 2.994, 7.586], [7.759, 9.95, 10.854], [9.153, 5.465, 6.857], [4.077, 6.68, 13.649], [5.687, 9.492, 13.225], [6.089, 9.77, 7.067], [10.378, 4.338, 11.348], [4.514, 1.978, 13.65], [8.081, 5.749, 9.175], [0.072, 9.018, 11.206], [10.86, 0.676, 14.954], [5.876, 3.805, 6.447], [10.658, 0.858, 19.588], [0.708, 7.568, 11.56], [0.283, 2.088, 12.436], [1.412, 4.3, 10.756], [10.291, 7.312, 8.17], [7.688, 7.738, 7.645], [4.943, 3.433, 7.758], [0.654, 10.028, 12.344], [8.811, 6.591, 7.977], [9.366, 3.856, 6.704], [3.839, 0.305, 6.403], [3.439, 8.146, 10.995], [5.399, 0.698, 6.799], [2.324, 3.441, 11.744], [8.218, 3.343, 10.118], [4.622, 5.677, 12.48], [1.875, 9.032, 14.526], [1.641, 8.154, 15.914], [1.746, 2.695, 13.076], [5.242, 8.067, 8.857], [2.673, 1.985, 16.415], [1.493, 3.789, 14.214], [3.756, 8.474, 9.428], [8.5, 3.417, 5.315], [6.584, 8.789, 8.234], [5.111, 0.449, 13.517], [10.386, 6.072, 19.966], [1.533, 9.385, 7.254], [3.312, 3.668, 7.547], [7.314, 9.8, 9.283], [4.76, 8.179, 13.41], [0.505, 9.265, 9.647], [5.182, 1.82, 7.99], [0.643, 9.939, 14.005], [6.618, 4.888, 11.239], [5.687, 4.473, 12.499], [1.046, 8.33, 8.433], [8.5, 0.906, 11.118], [8.847, 9.253, 23.834], [5.349, 0.188, 25.362], [3.483, 1.083, 19.549], [1.844, -0.251, 19.975], [1.906, 9.02, 21.664], [5.399, 4.829, 19.787], [10.701, 8.819, 19.693], [4.237, 6.068, 18.276], [10.567, 7.572, 21.321], [10.595, 5.121, 23.553], [1.843, 4.002, 23.838], [3.597, -0.135, 23.55], [3.596, 5.112, 23.544], [1.872, 1.2, 21.447], [10.597, -0.13, 23.542], [1.732, 6.641, 18.42], [1.723, 4.982, 19.914], [7.097, 6.588, 24.935], [1.845, 0.187, 25.363], [9.946, 2.47, 17.169], [6.991, 2.12, 21.257], [1.842, 2.629, 25.313], [8.701, 6.429, 21.592], [10.465, 3.537, 19.618], [5.342, 2.63, 25.317], [8.689, 4.913, 20.144], [3.595, 2.586, 23.356], [1.492, 4.171, 17.761], [10.684, 0.572, 17.053], [8.844, 5.441, 25.369], [4.826, 2.806, 14.971], [2.058, 6.496, 21.194], [9.781, 8.971, 14.164], [2.023, 0.11, 17.884], [10.596, 7.844, 23.356], [7.096, 7.842, 23.352], [7.105, 7.605, 21.083], [10.597, 6.591, 24.941], [5.346, 5.439, 25.358], [5.429, 8.842, 21.68], [10.597, 2.594, 23.355], [8.894, 8.986, 21.689], [3.597, 6.586, 24.931], [3.596, 7.838, 23.348], [10.598, 1.337, 24.936], [7.098, -0.131, 23.545], [7.097, 1.335, 24.94], [3.646, 2.373, 21.267], [8.918, 0.01, 17.723], [8.848, 0.187, 25.362], [1.846, 9.252, 23.834], [3.597, 1.335, 24.941], [8.861, -0.31, 19.896], [9.076, 4.459, 15.052], [8.846, 7.882, 25.308], [3.726, 7.787, 21.297], [5.346, 7.88, 25.306], [8.848, 2.629, 25.31], [5.346, 3.997, 23.838], [7.097, 5.117, 23.546], [8.847, 4.004, 23.84], [1.63, 3.775, 21.651], [8.847, 3.667, 21.698], [7.149, 0.741, 19.663], [1.848, 7.881, 25.307], [5.348, 9.251, 23.834], [5.426, 3.785, 21.596], [10.583, 2.244, 21.281], [1.848, 5.44, 25.364], [0.46, 8.942, 16.714], [7.091, 2.59, 23.359], [7.086, 5.997, 19.654], [3.048, 8.048, 16.71], [7.001, 1.68, 17.683], [5.129, 2.939, 12.414], [9.851, 7.344, 18.032], [0.194, 5.57, 13.911], [8.296, 8.084, 14.55], [3.683, 1.244, 17.662], [3.373, 8.47, 19.353], [4.69, 2.785, 17.908], [9.221, 2.618, 11.534], [6.888, 9.216, 14.32], [6.549, 4.689, 13.856], [3.46, 4.232, 16.349], [7.466, 3.725, 15.169], [3.497, 3.969, 19.891], [6.836, 4.077, 16.739], [7.073, 3.416, 19.58], [5.047, 0.299, 17.093], [8.003, 8.379, 19.422], [8.875, 1.145, 21.446], [7.637, 1.991, 15.283], [8.305, 7.461, 16.143], [4.072, 6.004, 15.058], [5.095, 6.395, 21.0], [5.242, 1.277, 21.532], [8.28, 3.055, 12.83]]}, "notes_on_the_results": {"known_limit": "Where our DFT code holds a lanthanide's 4f shell in the core, it uses pslibrary's PAW files with an added f projector. That projector was set by agreement with VASP, so a repeat in VASP isn't wholly independent. "}, "run_times": ["melt and quench of 2 cells with the learned potential PET-MAD, 64 runs (170 atoms): 2,472 to 7,018 s each on 4 vCPUs (AMD EPYC, Intel Xeon).", "r²SCAN relaxation in our DFT code, 126 runs (170 atoms): 130 to 1,284 s each on 16 vCPUs (AMD EPYC, Intel Xeon).", "HSE06 single point in our DFT code, 4 runs (170 atoms): 498 to 1,972 s each on 16 vCPUs (AMD EPYC, Intel Xeon)."]}